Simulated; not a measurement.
{"material": "A free film of monoclinic (P2₁/c) HfO2 with (001) faces, 6 layers of cations thick, in a 2×1 cell, at its crystal's own lattice, bare, doped with 1 × (2 Y for Hf and 1 O vacancy) in the cell", "series": ["A free film of HfO2, 6 layers of cations thick, with 4 in each, at its crystal's own lattice, doped with 1 × (2 Y for Hf and 1 O vacancy) in the cell. What changes is the phase and its face.", "A free film of monoclinic (P2₁/c) HfO2 with (001) faces, 6 layers of cations thick, in a 2×1 cell, at its crystal's own lattice, bare, doped with 1 × (a dopant's neutral group) in the cell. What changes is the dopant.", "A free film of a compound in the phase monoclinic (P2₁/c) with (001) faces, 6 layers of cations thick, in a 2×1 cell, at its crystal's own lattice, bare, doped with 1 × (2 Y for the host's cation and 1 O vacancy) in the cell. What changes is the compound."], "method": "Plane-wave PAW DFT in VASP 6.6.1, with static nuclei and a 600 eV cutoff, on a neutral periodic film of Hf22Y2O47 with 14 Å of vacuum and a dipole correction. It was cut from the crystal's r²SCAN+rVV10 structure (indexed on a cell of 5.087, 5.183 and 5.249 Å at 90.0°, 99.3° and 90.0°), with a face of 10.174 × 5.183 Å at 90.0°. Energies are on a 1×2 k-mesh that is shifted off Γ. Levels are on a 1×2 one with Γ, which can miss a band's edge, and so are HSE06's energies, as differences from r²SCAN+rVV10's. One-shot HSE06 is HSE06's energy and levels on r²SCAN+rVV10's orbitals, without self-consistency. There is no vibrational energy, substrate or electrode. The cell has 24 cation sites, 4 in each layer, so the dopants aren't dilute. At each depth the learned potential PET-MAD, with an electrostatic term of ours, searched their sites and surroundings, from the undoped film's r²SCAN+rVV10 structure. The dopants stay in the named layers of cations, or for an anion beside them, and anything that only balances their charge may lie about a layer further. The middle is only 2 layers under a face's, so it isn't the bulk. It is both central layers, which dopants may share, so the sign of the vacuum's step there can depend on which the search took. r²SCAN+rVV10 relaxed the lowest few, with every atom free and steps from PET-MAD, and the other functionals' values are single points on the lowest that keeps the phase, or failing that the lowest. For the solution energy the undoped film takes up 2 cations of bixbyite Y2O3 and gives off 2 cations of monoclinic HfO2. By our own mark, a doped film keeps its phase if the bonds of the half of its cations that lie furthest from the dopants are, as vectors, within 0.16 Å of the undoped film's on average.", "known_errors": ["r²SCAN+rVV10's segregation energies, against 4 estimated from annealed surfaces (Y in ZrO2 and Al2O3, Ca in MgO and Mg in Al2O3): 143% off on average (our mark is 50%), and 3 are too large in size; 4 of 4 have the right sign. This missed our marks. Their trends across dopants, and the solution energies, are unchecked.", "The crystals' ionisation energies in HSE06, one-shot or self-consistent, against 9 from photoemission on oxides and GaN: 7% off on average (our mark is 10%), and 3 are too large in size; the changes between them are 71% off (mark 50%), and 24 of 27 go the right way. This missed our marks.", "A search with twice the effort, from another seed, found a lower form, by over 0.05 eV a cell, in 3 of 35 of the dopants' depths that keep their phase. The largest gain was 1.05 eV a cell, or 70% of their mean solution energy.", "In PBEsol, Quantum ESPRESSO's energies for each area differ from VASP's by 1.1% on average, in 82 of our bare films.", "On average over the 348 of our bare HfO2 films that had both, one-shot HSE06 differs from self-consistent HSE06 by 0.3% in the energy for each area, +0.05 eV (+0.6%) in the ionisation energy and +0.13 eV (+2.5%) in the gap.", "Another code, our DFT code, with its own PAW files, puts the polar, antipolar and tetragonal crystals' r²SCAN+rVV10 energies over the monoclinic's within 2.1 meV per cation of VASP's, and within 3.5%.", "A dopant's own empty level may be further off. One-shot gaps are wider than self-consistent ones by 10% in TiO2, 32% in CeO2, and within 5% of them in our other compounds that had both.", "A doped film often has several nearly tied forms, and which is lowest can change the vacuum's step by 1 eV, or as much as its whole size."], "doubts": ["Some of these results are doubtful; see the notes after them."], "thickness_at_the_crystal's_density_nm": 1.55, "segregation_energy_eV_per_Y": {"about": "The film's energy with the dopants there, over that with them in its middle.", "in the top layer": {"r²SCAN+rVV10": -1.151, "r²SCAN": -1.042, "PBEsol": -1.06, "LDA": -1.253, "one-shot HSE06": -0.945, "methods_agree_on_the_sign": "yes"}, "in the second layer": {"r²SCAN+rVV10": -0.978, "r²SCAN": -0.973, "PBEsol": -0.958, "LDA": -0.965, "one-shot HSE06": -0.991, "methods_agree_on_the_sign": "yes"}}, "about_the_edges": "Against the vacuum beside each face. The film's own edges are its last filled and first empty levels, wherever in the film they lie.", "the_undoped_film's_own_edges_eV": {"r²SCAN+rVV10": {"top": {"ionisation_energy": 7.4, "electron_affinity": 3.22}, "bottom": {"ionisation_energy": 7.4, "electron_affinity": 3.22}, "gap": 4.18}, "one-shot HSE06": {"top": {"ionisation_energy": 8.17, "electron_affinity": 2.78}, "bottom": {"ionisation_energy": 8.17, "electron_affinity": 2.78}, "gap": 5.39}}, "about_the_sites": "Coordinations are Hoppe's effective ones, with their weighted bond lengths, and charges are Bader's. A vacancy's place is the undoped film's O site that is left over when the others are paired with the doped film's anions. Those often move so that two or more sites share the vacancy, and another of them, a few Å away, could then as well have been given.", "with_the_dopants": {"in the top layer": {"search": "PET-MAD relaxed 806 starts, of which 0 left the phase, and r²SCAN+rVV10 relaxed 3. Of PET-MAD's starts, 10 came from the forms that like dopants or hosts take. The others ended +0.08 and +0.16 eV from this one.", "r²SCAN+rVV10_change_in_the_bonds_far_from_them_A": 0.02, "that_change_in_each_layer_from_the_top_A": [0.68, 0.17, 0.07, 0.03, 0.02, 0.01], "solution_energy_eV_per_Y": {"r²SCAN+rVV10": -0.3, "r²SCAN": -0.192, "PBEsol": -0.276, "LDA": -0.485, "one-shot HSE06": -0.127, "methods_agree_on_the_sign": "yes"}, "change_from_the_undoped_film_in_the_top's_vacuum_over_the_bottom's_eV": {"PBEsol": -0.69, "LDA": -0.69}, "the_film's_own_edges_eV": {"r²SCAN+rVV10": {"top": {"ionisation_energy": 6.65, "electron_affinity": 2.64}, "bottom": {"ionisation_energy": 7.35, "electron_affinity": 3.34}, "gap": 4.01}, "one-shot HSE06": {"top": {"ionisation_energy": 7.42, "electron_affinity": 2.41}, "bottom": {"ionisation_energy": 8.12, "electron_affinity": 3.11}, "gap": 5.01}}, "r²SCAN+rVV10_sites": [{"what": "Y", "depth_under_the_top_layer_A": -0.01, "coordination": 4.4, "bond_A": 2.186, "bader_charge_e": 2.22}, {"what": "Y", "depth_under_the_top_layer_A": 0.36, "distances_to_those_before_A": [4.11], "coordination": 4.9, "bond_A": 2.242, "bader_charge_e": 2.19}, {"what": "O vacancy", "depth_under_the_top_layer_A": -1.18, "distances_to_those_before_A": [2.26, 3.03]}]}, "in the second layer": {"search": "PET-MAD relaxed 867 starts, of which 0 left the phase, and r²SCAN+rVV10 relaxed 6. Of PET-MAD's starts, 32 came from the forms that like dopants or hosts take. The others ended +1.02, +1.27, +1.64, +1.64 and +1.65 eV from this one.", "r²SCAN+rVV10_change_in_the_bonds_far_from_them_A": 0.04, "that_change_in_each_layer_from_the_top_A": [0.92, 0.5, 0.12, 0.06, 0.04, 0.02], "solution_energy_eV_per_Y": {"r²SCAN+rVV10": -0.127, "r²SCAN": -0.123, "PBEsol": -0.173, "LDA": -0.197, "one-shot HSE06": -0.172, "methods_agree_on_the_sign": "yes"}, "change_from_the_undoped_film_in_the_top's_vacuum_over_the_bottom's_eV": {"r²SCAN+rVV10": 0.0, "r²SCAN": 0.0, "PBEsol": 0.0, "LDA": 0.0}, "the_film's_own_edges_eV": {"r²SCAN+rVV10": {"top": {"ionisation_energy": 7.41, "electron_affinity": 3.24}, "bottom": {"ionisation_energy": 7.41, "electron_affinity": 3.23}, "gap": 4.18}, "one-shot HSE06": {"top": {"ionisation_energy": 8.18, "electron_affinity": 2.79}, "bottom": {"ionisation_energy": 8.18, "electron_affinity": 2.79}, "gap": 5.39}}, "r²SCAN+rVV10_sites": [{"what": "Y", "depth_under_the_top_layer_A": 2.41, "coordination": 5.6, "bond_A": 2.257, "bader_charge_e": 2.22}, {"what": "Y", "depth_under_the_top_layer_A": 2.31, "distances_to_those_before_A": [4.78], "coordination": 6.3, "bond_A": 2.301, "bader_charge_e": 2.29}, {"what": "O vacancy", "depth_under_the_top_layer_A": -0.98, "distances_to_those_before_A": [3.78, 4.74]}]}, "in the middle": {"search": "PET-MAD relaxed 826 starts, of which 125 left the phase, and r²SCAN+rVV10 relaxed 5. Of PET-MAD's starts, 30 came from the forms that like dopants or hosts take. The others ended -0.05 (out of the phase), +0.00, +0.09 and +0.10 eV from this one.", "r²SCAN+rVV10_change_in_the_bonds_far_from_them_A": 0.06, "that_change_in_each_layer_from_the_top_A": [0.06, 0.11, 0.3, 0.25, 0.09, 0.04], "solution_energy_eV_per_Y": {"r²SCAN+rVV10": 0.852, "r²SCAN": 0.85, "PBEsol": 0.785, "LDA": 0.768, "one-shot HSE06": 0.818, "methods_agree_on_the_sign": "yes"}, "change_from_the_undoped_film_in_the_top's_vacuum_over_the_bottom's_eV": {"PBEsol": -0.14, "LDA": -0.14}, "the_film's_own_edges_eV": {"r²SCAN+rVV10": {"top": {"ionisation_energy": 7.26, "electron_affinity": 3.41}, "bottom": {"ionisation_energy": 7.41, "electron_affinity": 3.56}, "gap": 3.86}, "one-shot HSE06": {"top": {"ionisation_energy": 8.03, "electron_affinity": 2.98}, "bottom": {"ionisation_energy": 8.18, "electron_affinity": 3.13}, "gap": 5.05}}, "r²SCAN+rVV10_sites": [{"what": "Y", "depth_under_the_top_layer_A": 5.15, "coordination": 5.9, "bond_A": 2.231, "bader_charge_e": 2.22}, {"what": "Y", "depth_under_the_top_layer_A": 8.0, "distances_to_those_before_A": [4.24], "coordination": 6.7, "bond_A": 2.284, "bader_charge_e": 2.24}, {"what": "O vacancy", "depth_under_the_top_layer_A": 5.84, "distances_to_those_before_A": [2.03, 3.51]}]}}, "r²SCAN+rVV10_structure_with_the_dopants_in_the_top_layer": {"cell_A": [[10.174, 0.0, 0.0], [0.0, 5.183, 0.0], [0.0, 0.0, 29.3]], "fractional_positions": {"O": "0.7004 0.6710 0.7609; 0.9286 0.1743 0.7506; 0.5712 0.1266 0.7406; 0.4091 0.6116 0.7143; 0.9051 0.7197 0.6978; 0.2236 0.2551 0.6821; 0.7345 0.2597 0.6764; 0.1898 0.7696 0.6730; 0.6714 0.7659 0.6696; 0.4892 0.3005 0.6543; 0.9908 0.3171 0.6491; 0.4425 0.8410 0.6228; 0.9534 0.8239 0.6106; 0.2666 0.2547 0.5929; 0.7702 0.2678 0.5885; 0.2227 0.7391 0.5837; 0.7203 0.7540 0.5821; 0.5379 0.1782 0.5620; 0.0435 0.1725 0.5597; 0.4891 0.6752 0.5275; 0.9909 0.6730 0.5238; 0.3110 0.2426 0.5039; 0.8113 0.2452 0.5010; 0.2635 0.7597 0.4943; 0.7629 0.7576 0.4931; 0.5815 0.3290 0.4725; 0.0848 0.3325 0.4711; 0.5329 0.8283 0.4363; 0.0332 0.8313 0.4353; 0.3515 0.2643 0.4150; 0.8516 0.2629 0.4134; 0.3055 0.7499 0.4036; 0.8057 0.7505 0.4028; 0.6219 0.1832 0.3839; 0.1237 0.1802 0.3834; 0.5761 0.6807 0.3449; 0.0757 0.6783 0.3448; 0.3853 0.2357 0.3273; 0.8855 0.2363 0.3264; 0.3491 0.7500 0.3102; 0.8494 0.7505 0.3095; 0.1527 0.3024 0.2960; 0.6524 0.3025 0.2959; 0.1200 0.8083 0.2514; 0.6190 0.8086 0.2514; 0.3936 0.2959 0.2397; 0.8934 0.2958 0.2391", "Hf": "0.7790 0.9721 0.7282; 0.5955 0.4832 0.7164; 0.3232 0.5332 0.6413; 0.8332 0.5550 0.6377; 0.1144 0.0388 0.6268; 0.6218 0.0544 0.6234; 0.3718 0.9614 0.5520; 0.8773 0.9626 0.5487; 0.1569 0.4596 0.5359; 0.6585 0.4626 0.5350; 0.4161 0.5457 0.4618; 0.9177 0.5444 0.4601; 0.2002 0.0459 0.4469; 0.7000 0.0472 0.4463; 0.4605 0.9587 0.3714; 0.9613 0.9600 0.3707; 0.2407 0.4604 0.3580; 0.7408 0.4603 0.3575; 0.5043 0.5376 0.2790; 0.0046 0.5365 0.2787; 0.2735 0.0492 0.2707; 0.7732 0.0498 0.2703", "Y": "0.0515 0.4482 0.7163; 0.3885 0.0173 0.7038"}}, "notes_on_the_results": {"doubts": ["With the host's own atoms put back, the film with the dopants in the second layer relaxes in PET-MAD to 0.92 eV over the undoped film, so its values probably include a lasting rearrangement of the host.", "The film with the dopants in the middle is only metastable. Another, in which the bonds far from them change by 0.16 Å, lies 0.05 eV a cell lower in r²SCAN+rVV10. No barrier towards the lower film was calculated, so this one may only rest on a shoulder on the way there.", "With the dopants in the second layer, the O vacancy has ended at or partly at the top face, so the values there include its own segregation.", "The undoped film may have such a lower form too, whether or not its own record has found one, so this doesn't show that the dopants cause it."]}, "run_times": ["a crystal's r²SCAN+rVV10 relaxation in VASP, with steps from PET-MAD (12 atoms): 473 s on 16 vCPUs (AMD EPYC).", "a search of the faces with the learned potential PET-MAD, 4 runs (36 to 72 atoms): 132 to 349 s each on 16 vCPUs (AMD EPYC, Intel Xeon).", "a film's r²SCAN+rVV10 relaxation in VASP, with steps from PET-MAD, 18 runs (36 to 72 atoms): 607 to 1,855 s each on 16 vCPUs (AMD EPYC, Intel Xeon).", "a search of the dopants' sites with the learned potential PET-MAD, 12 runs (71 atoms): 241 to 550 s each on 32 vCPUs (AMD EPYC, Intel Xeon).", "a search of the dopants' sites with the learned potential PET-MAD, 17 runs (71 atoms): 20 to 183 s each on 8 vCPUs (AMD EPYC, Intel Xeon).", "a film's single points in VASP, in r²SCAN+rVV10, r²SCAN, PBEsol and the LDA, with Bader's charges by critic2, 4 runs (71 to 72 atoms): 1,322 to 1,637 s each on 16 vCPUs (AMD EPYC, Intel Xeon).", "a film's one-shot HSE06 single point in VASP, after one in r²SCAN+rVV10, 4 runs (71 to 72 atoms): 731 to 1,548 s each on 16 vCPUs (Intel Xeon).", "a crystal's single points in VASP, in r²SCAN+rVV10, r²SCAN, PBEsol and the LDA, with Bader's charges by critic2 (24 atoms): 471 s on 8 vCPUs (AMD EPYC).", "a crystal's one-shot HSE06 single point in VASP, after one in r²SCAN+rVV10, 2 runs (24 to 40 atoms): 163 to 751 s each on 16 vCPUs (AMD EPYC).", "a crystal's r²SCAN+rVV10 relaxation in VASP, with steps from PET-MAD (40 atoms): 1,171 s on 32 vCPUs (AMD EPYC).", "a crystal's single points in VASP, in r²SCAN+rVV10, r²SCAN, PBEsol and the LDA, with Bader's charges by critic2 (40 atoms): 1,337 s on 32 vCPUs (AMD EPYC).", "a crystal's single points in VASP, in r²SCAN+rVV10, r²SCAN, PBEsol and the LDA, with Bader's charges by critic2 (12 atoms): 176 s on 16 vCPUs (AMD EPYC).", "a crystal's one-shot HSE06 single point in VASP, after one in r²SCAN+rVV10 (12 atoms): 135 s on 8 vCPUs (AMD EPYC)."]}